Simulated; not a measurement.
{"formula": "Na4P2Se6", "space_group": "Cmce", "property": "refractive index and optical absorption", "method": {"name": "r²SCAN+rVV10 by independent particles, moved to HSE06's gap, without excitons, local fields, phonons or spin–orbit coupling", "program": "dft", "known_error": "In our tests on 54 crystals with direct gaps over 1.2 eV, it missed the refractive index measured below the gap by 3% on average, while Abbe numbers were about a quarter too high, and absorption near the edge was often only half the measured."}, "notes": ["Local fields, which are strong in a molecule or a molecular ion, would lower the index most along its bonds, and can halve the birefringence.", "The onsets share the error of HSE06's gap. In our tests on 150 semiconductors to which it gave 1 to 4 eV, HSE06 missed the measured gap by 0.3 eV on average, and was up to about 1 eV too narrow in ionic ones.", "Coordinates of k are in the reciprocal axes of the conventional cell.", "The remaining notes are on the crystal's structure and ground state.", "The gap in r²SCAN+rVV10 is typically 20 to 30% too narrow, by our tests."], "structure": {"cell": {"a": 11.705, "b": 13.168, "c": 7.952}, "sites": [["Na", "8e", 0.25, 0.0277, 0.25], ["Na", "8f", 0, 0.1849, 0.6541], ["P", "8f", 0, 0.0792, 0.0528], ["Se", "8f", 0, 0.0548, 0.3255], ["Se", "16g", 0.1549, 0.1551, 0.964]], "relaxed_in": "r²SCAN+rVV10", "starting_structure": "a calculated one from the Materials Project"}, "values": {"refractive_index_at_long_wavelengths": 2.28, "electronic_permittivity": 5.19, "refractive_index_at_589_nm": 2.43, "refractive_index_at_589_nm_by_polarisation": {"along a": 2.45, "along b": 2.33, "along c": 2.5}, "birefringence_at_long_wavelengths": 0.139, "birefringence_at_589_nm": 0.167, "abbe_number": 11, "onset_of_direct_absorption_at_1_per_μm_eV": 3.11, "onset_above_band_gap_eV": 0.2, "onset_of_direct_absorption_at_10_per_μm_eV": 3.47, "direct_absorption_at_589_nm_per_μm": 0, "efficiency_of_an_ideal_solar_cell_0.5_μm_thick_by_direct_absorption_percent": 3.5}, "ground_state": {"method": "r²SCAN+rVV10", "program": "dft", "energy_above_hull_meV_per_atom": 0, "magnetic_order": "none"}, "notes_on_the_results": {"notes": ["Every transition is moved up by 0.57 eV, which makes the least direct gap 3.00 eV, as in HSE06. The band gap in HSE06 is 2.92 eV, and without phonons nothing is absorbed between the two.", "The transition across r²SCAN+rVV10's least direct gap, at a point near k = (0, 1, 0.33), is weak: its Kane energy 2|p|²/m is 0.62 eV, as a mean over polarisations (0.00 along a, 0.00 along b and 1.9 along c). The first transition at that point whose mean Kane energy is 1 eV or more lies 0.37 eV higher.", "Some polarisation reaches 1 per μm at 3.03 eV, and at 3.24 eV all of them do, a spread of 0.22 eV. By axis, it is first reached at 3.13 eV along a, 3.24 eV along b and 3.03 eV along c.", "Up to 10 eV, the mean ε₂, smoothed by 0.1 eV, has peaks of 7.4 at 4.5 eV and 6.6 at 7.3 eV.", "Sunlight (AM1.5G) offers 2.3 mA/cm² above the band gap of 2.92 eV, of which a film 500 nm thick on a mirror, with no reflection at its front, absorbs 1.4 by direct transitions. With only the radiative loss of a perfect absorber with that gap, a film's efficiency would be 3.5%."]}, "run_times": {"this_property": ["HSE06 single point with band energies (24 atoms, 3×3×3 k-mesh, bands at 6 k-points): 55 s on 32 vCPUs (Intel Xeon).", "r²SCAN+rVV10 single point with independent-particle optics (24 atoms, 32 k-points, 253 bands, k·p interpolation between the k-points): 3.5 min on 4 vCPUs (AMD EPYC).", "r²SCAN+rVV10 single point with independent-particle optics (24 atoms, 32 k-points, 1 k-point for the optics, 42 empty bands): 19 s on 16 vCPUs (AMD EPYC).", "Together these used 48 vCPU-minutes."]}}